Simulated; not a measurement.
{"formula": "Bi3Mn2Sb3O14", "space_group": "R-3m", "property": "band gap", "method": {"name": "HSE06, without phonons or spin–orbit coupling, but for the values that name the coupling", "program": "dft", "known_error": "In our tests on 44 magnetic insulators of 3d metals, HSE06 missed the measured gap, mostly an edge of absorption, by 0.7 eV on average, and was usually too wide."}, "notes": ["The least direct gap is taken within one spin.", "Excitations within a partly filled d shell can absorb light far below this gap.", "That is with the moments along c, and is only an estimate, since a magnet's band edges may be other states in the two methods.", "Coordinates of k are in the reciprocal axes of the conventional cell.", "The remaining notes are on the crystal's structure and ground state.", "r²SCAN+U can choose the wrong magnetic order, or give one to a crystal that really has none."], "structure": {"cell": {"a": 7.469, "c": 17.813}, "sites": [["Bi", "9d", 0.5, 0, 0.5], ["Mn", "3a", 0, 0, 0], ["Mn", "3b", 0, 0, 0.5], ["Sb", "9e", 0.5, 0, 0], ["O", "6c", 0, 0, 0.1132], ["O", "18h", 0.1329, 0.8671, 0.6841], ["O", "18h", 0.148, 0.852, 0.4422]], "relaxed_in": "r²SCAN+U (U = 1.7 eV on Mn)", "starting_structure": "a calculated one from the Materials Project"}, "values": {"band_gap_eV": 2.67, "gap_type": "indirect", "valence_top_at": "Γ", "conduction_bottom_at": "zone-boundary point k = (0, 0, 1.5)", "least_direct_gap_eV": 2.87, "least_direct_gap_at": "zone-boundary point k = (0, 0, 1.5)", "band_gap_with_spin_orbit_eV": 2.29, "sizes_of_the_largest_moments_within_atomic_spheres_μB": {"Mn": 4.26}}, "ground_state": {"method": "r²SCAN+U", "program": "dft", "energy_above_hull_meV_per_atom": 0, "band_gap_eV": 1.85, "band_gap_with_spin_orbit_eV": 1.47, "magnetic_order": "ferrimagnetic"}, "notes_on_the_results": {"notes": ["Both edges belong to the spin of the negative moments.", "The gap with spin–orbit coupling is HSE06's, less the 0.38 eV that the coupling takes from the gap in r²SCAN+U on this structure."]}, "run_times": {"this_property": ["HSE06 single point with band energies (22 atoms, 3×3×3 k-mesh, bands at 3 k-points, spin-polarised): 52 s on 16 vCPUs (AMD EPYC)."]}}